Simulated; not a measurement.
{"formula": "RuTeSe", "space_group": "P2_13", "property": "effective masses", "method": {"name": "r²SCAN without spin–orbit coupling or phonons, as the bare bands' conductivity masses, averaged over each edge's carriers at 300 K", "program": "The DFT code and BoltzTraP2 26.3.1", "known_error": "We have no test on the edges of a gap that may lie between d levels, whose masses depend strongly on the functional."}, "notes": ["The distance to the next band is the least at one k-point, among the states within 0.1 eV of the edge.", "Spin–orbit coupling on its heavy atoms can change the masses markedly.", "Coordinates of k are in the reciprocal axes of the conventional cell."], "caution": "Some of these results are doubtful; see the notes after them.", "values": {"electron_mass_mₑ": 0.35, "electron_density_of_states_mass_mₑ": 0.33, "effective_density_of_conduction_states_at_300_K_per_cm3": 4.8e+18, "conduction_bottom_at": "Γ", "distance_to_the_next_conduction_band_eV": 1.15, "hole_mass_mₑ": 2.6, "hole_density_of_states_mass_mₑ": 9.7, "effective_density_of_valence_states_at_300_K_per_cm3": 7.6e+20, "valence_top_at": "near k = (0.4, 0, 0)", "distance_to_the_next_valence_band_eV": 0.0}, "structure": {"cell": {"a": 6.215}, "sites": [["Ru", "4a", 0.0057, 0.0057, 0.0057], ["Te", "4a", 0.376, 0.376, 0.376], ["Se", "4a", 0.6217, 0.6217, 0.6217]], "relaxed_in": "r²SCAN", "starting_structure": "a calculated one from the Materials Project"}, "ground_state": {"method": "r²SCAN", "program": "dft", "energy_above_hull_meV_per_atom": 16, "magnetic_order": "none"}, "notes_on_the_results": {"notes": ["HSE06 puts the valence top near k = (0.33, 0.33, 0), so the holes' masses may differ from these.", "The gap of these bands, 0.56 eV, is well under HSE06's with spin–orbit coupling, 1.12, but HSE06 can overstate the gaps of such compounds, so either may be the nearer.", "The remaining notes are on the crystal's structure and ground state.", "Without spin–orbit coupling, a narrow gap in r²SCAN of a compound of Sb, Te, Hg or Tl can be too wide as well as too narrow."]}, "run_times": {"this_property": ["r²SCAN single point with band energies, 3 runs (12 atoms, 5×5×5 k-mesh): from 11 s (bands at 1 k-point) to 24 s (bands at 46 k-points) on 4 vCPUs (AMD EPYC), summing to 55 s.", "r²SCAN single point with band energies, 4 runs (12 atoms, 5×5×5 k-mesh): from 21 s (bands at 139 k-points) to 59 s (bands at 250 k-points) on 16 vCPUs, summing to 2.6 min.", "BoltzTraP2, band interpolation and Boltzmann transport (12 atoms, 7 bands, 417 irreducible k-points): 12 s on 4 vCPUs (Intel Xeon).", "Together these used 46 vCPU-minutes."]}}